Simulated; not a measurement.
{"formula": "AgPF6", "space_group": "R-3", "property": "Bader charges", "method": {"name": "r²SCAN, with Bader's analysis of the density", "program": "our DFT code", "known_error": "In our tests on over 100 crystals, our DFT code's and VASP's mean charges of an element differed by 0.01 e in the median, and by about 0.3 e at most, in perchlorates, where our DFT code's match a calculation with all the electrons."}, "notes": ["A Bader charge is not an oxidation state: in a salt it's usually smaller, and in an alloy it also counts how the atoms share the space.", "Our own script averages the atoms' charges, and gives any maximum of the density on a bond between two like atoms of a non-metal or metalloid to those atoms.", "The remaining notes are on the crystal's structure and ground state.", "r²SCAN puts Cu's and Ag's filled d levels too high, so such a compound's gap is typically 1 to 2 eV too narrow, and can close."], "caution": "The crystal's structure or ground state is in some doubt; see the notes after the results.", "structure": {"cell": {"a": 5.048, "c": 13.961}, "sites": [["Ag", "3a", 0, 0, 0], ["P", "3b", 0, 0, 0.5], ["F", "18f", 0.0516, 0.2838, 0.4332]], "relaxed_in": "r²SCAN", "starting_structure": "a calculated one from the Alexandria database"}, "values": {"mean_charges_e": {"Ag": 0.87, "P": 4.0, "F": -0.81}, "mean_basin_volumes_Å3": {"Ag": 20.1, "P": 2.1, "F": 13.4}}, "ground_state": {"method": "r²SCAN", "program": "our DFT code", "energy_above_hull_meV_per_atom": 0, "magnetic_order": "none"}, "notes_on_the_results": {"notes": ["The remaining notes are on the crystal's structure and ground state.", "Learned potentials relaxed some other structures of this formula and put them higher, and DFT didn't calculate them, so one may still be lower."]}, "run_times": {"this_property": ["Our DFT code, r²SCAN single point with Bader charges (8 atoms, 432 k-points): 19 s on 4 vCPUs (AMD EPYC)."]}}